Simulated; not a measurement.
{"formula": "NaCuHfSeS2", "space_group": "Cmcm", "property": "orbital make-up of the electronic states", "method": {"name": "r²SCAN, with Löwdin's projections of the states", "program": "our DFT code", "known_error": "In our tests on 61 crystals, our DFT code and VASP agreed within 0.05 eV on a centre and 1 point on a share nine times in ten, but another choice of orbitals often changes a share by 10 to 60% of itself, and typically moves a centre by 0.1 eV, or by 0.3 for an early metal's d and 0.7 for a metal's p."}, "notes": ["Our DFT code projects the states on free atoms' orbitals, made orthogonal by Löwdin's method, and our own script averages over energy, so counts and shares are approximate.", "A shell's centre is the mean energy of the middle 80% of its filled states, over all its element's atoms, and its marks are the means around their 10% and 90% points. Its count includes its share of the bonds, so a formally empty shell has one too.", "Energies are from the valence-band top, and states are counted down to −12 eV, or −17 for Hf 5d, Se 4p and S 3p. A shell may have gaps between its marks, so its centre is a mean and needn't be a level. Weight in a distant band can pull a mark far out, and the centre too.", "The shares of the highest filled and the lowest empty state are means over any states that are degenerate with them. Those within 0.3 eV can differ, since a flatter band nearby can outweigh that state.", "The rest of the states lies in shells that aren't named, such as most elements' outer s, or in no orbital, as between the atoms. Most metals' empty p shells aren't projected on, so their neighbours' counts and shares take in part of that weight.", "These states are calculated without spin–orbit coupling, which would split Hf 5d and Se 4p.", "The remaining notes are on the crystal's structure and ground state.", "r²SCAN puts Cu's and Ag's filled d levels too high, so such a compound's gap is typically 0.6 to 1.1 eV too narrow, and can close."], "values": {"filled_shells": {"Cu 3d": {"electrons_per_atom": 9.7, "centre_eV": -2.75, "lower_mark_eV": -4.3, "upper_mark_eV": -1.3}, "Hf 5d": {"electrons_per_atom": 2.7, "centre_eV": null, "lower_mark_eV": null, "upper_mark_eV": -1.6}, "Se 4p": {"electrons_per_atom": 4.8, "centre_eV": -3.51, "lower_mark_eV": -5.5, "upper_mark_eV": -1.0}, "S 3p": {"electrons_per_atom": 4.8, "centre_eV": -3.68, "lower_mark_eV": -5.4, "upper_mark_eV": -1.5}}, "shares_within_0.3_eV_of_the_valence_band_top_percent": {"Se 4p": 51, "Cu 3d": 29, "S 3p": 14, "Hf 5d": 3, "the rest": 2}, "shares_within_0.3_eV_of_the_conduction_band_bottom_percent": {"Hf 5d": 74, "S 3p": 12, "Cu 3d": 2, "Se 4p": 1, "the rest": 11}, "shares_of_the_highest_filled_state_percent": {"Se 4p": 57, "Cu 3d": 27, "S 3p": 14, "the rest": 1}, "shares_of_the_lowest_empty_state_percent": {"Hf 5d": 71, "S 3p": 9, "Cu 3d": 4, "Se 4p": 1, "the rest": 16}}, "structure": {"cell": {"a": 3.708, "b": 13.262, "c": 9.959}, "sites": [["Na", "4c", 0, 0.2347, 0.25], ["Cu", "4c", 0, 0.5302, 0.25], ["Hf", "4a", 0, 0, 0], ["Se", "4c", 0, 0.9125, 0.25], ["S", "8f", 0, 0.3748, 0.5613]], "relaxed_in": "r²SCAN", "starting_structure": "a calculated one from the Open Quantum Materials Database"}, "ground_state": {"method": "r²SCAN", "program": "our DFT code", "energy_above_hull_meV_per_atom": 16, "magnetic_order": "none"}, "notes_on_the_results": {"notes": ["Part of Hf 5d lies far down, among the s bands, which pull its lower mark down to −11.7 eV, and can pull its centre too, which comes out at −4.49 eV, so neither is given as a value."]}, "run_times": {"this_property": ["Our DFT code, r²SCAN single point with density of states (12 atoms, 192 k-points, 1,536-point k-mesh for the density of states): 48 s on 16 vCPUs (Intel Xeon)."]}}